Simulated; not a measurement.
{"formula": "AlI2Cl", "space_group": "Cm", "property": "band gap", "method": {"name": "HSE06, without phonons or spin–orbit coupling, but for the values that name the coupling", "program": "dft", "known_error": "In our tests on 150 semiconductors to which it gave 1 to 4 eV, HSE06 missed the measured gap by 0.3 eV on average, and was up to about 1 eV too narrow in ionic ones."}, "notes": ["The change that spin–orbit coupling makes to the gap is from HSE06 made self-consistent with it.", "In our tests on 16 gaps under 4 eV, HSE06 with the coupling was 0.2 eV narrower than measured on average, and it can be 1 eV narrower in an ionic crystal.", "Coordinates of k are in the reciprocal axes of the conventional cell."], "values": {"band_gap_eV": 3.41, "gap_type": "indirect", "valence_top_at": "zone-boundary point k = (1, 0, 0)", "conduction_bottom_at": "Γ", "least_direct_gap_eV": 3.45, "least_direct_gap_at": "zone-boundary point k = (1, 0, 0)", "band_gap_with_spin_orbit_eV": 3.31, "least_direct_gap_with_spin_orbit_eV": 3.35}, "structure": {"cell": {"a": 13.761, "b": 4.05, "c": 5.896, "beta": 116.76}, "sites": [["Al", "2a", 0, 0, 0], ["I", "2a", 0.1726, 0, 0.967], ["I", "2a", 0.5007, 0, 0.2931], ["Cl", "2a", 0.853, 0, 0.6642]], "relaxed_in": "r²SCAN+rVV10", "starting_structure": "a calculated one from the Alexandria database"}, "ground_state": {"method": "r²SCAN+rVV10", "program": "dft", "energy_above_hull_meV_per_atom": 55, "band_gap_eV": 2.93, "band_gap_with_spin_orbit_eV": 2.84, "magnetic_order": "none"}, "run_times": {"this_property": ["HSE06 single point with band energies (4 atoms, 72 k-points, bands at 1 k-point): 10 s on 16 vCPUs (Intel Xeon).", "HSE06 single point (4 atoms, 36 k-points): 4 s on 16 vCPUs (AMD EPYC).", "HSE06+SOC single point (4 atoms, 36 k-points): 34 s on 16 vCPUs (Intel Xeon).", "Together these used 13 vCPU-minutes."]}}